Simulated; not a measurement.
{"formula": "BaCuBiSb", "space_group": "P4/nmm", "property": "optical response and colour of a metal", "method": {"name": "r²SCAN+rVV10", "program": "dft", "known_error": "In our tests on 21 metals, its reflectance near 633 nm missed the measured one by 4 percentage points in the median, but by 19 to 28 in copper, TiN and AuAl₂, and in an earlier test by 38 in VN."}, "notes": ["The spectrum is that of independent particles, without local fields or spin–orbit coupling. The free electrons' damping isn't calculated, but taken as 0.1 eV. The transitions between bands are smeared by 0.1 eV, and their lifetimes, which would smooth peaks and dips, are left out.", "A reflectance is a flat surface's at normal incidence, and the colour is that of its mirror reflection in daylight. They and ε are means over polarisations. The film is free-standing and has that mean ε, and the sunlight is AM1.5G. The sphere is far smaller than the wavelength, and a value for a range is a mean over photon energy. The dip is the lowest clear local minimum from 390 to 750 nm, and its place is only rough.", "r²SCAN+rVV10 puts the filled d bands of Cu too high, so any transitions from them begin too low, in a true metal by some tenths of an eV.", "The lowest plasmon is taken as the first energy at which ε₁ rises through zero with an ε₂ under 2, or under 5 if that zero is sharp. The strongest peak of energy loss can lie far higher. Over 8 eV ε₁ often grazes zero, so the plasmon can be many eV wide, and another zero could have counted. Its energy hasn't been tested against measurement."], "values": {"unscreened_plasma_energy_of_free_electrons_eV": 5.2, "least_unscreened_plasma_energy_over_polarisations_eV": 1.16, "polarisation_of_plasmon_and_onset": "across c", "lowest_plasmon_eV": 11.84, "interband_onset_eV": null, "reflectance_percent": {"450 nm": 36, "550 nm": 30, "633 nm": 46, "650 nm": 50}, "permittivity_at_633_nm": {"ε1": 2.2, "ε2": 3.5}, "dip_in_reflectance": {"wavelength_nm": 510, "reflectance_percent": 26}, "interband_ε2": {"0.5 eV": 28, "0.75 eV": 11, "1 eV": 3.7, "1.25 eV": 1.7, "1.5 eV": 1.4, "2 eV": 3.4, "3 eV": 12, "5 eV": 6.0}, "colour_CIELAB": {"L*": 64, "a*": 16, "b*": -3, "C*": 17}, "sunlight_absorbed_by_an_opaque_piece_percent": 44, "daylight_through_a_10_nm_film_percent": 60, "width_of_hyperbolic_range_eV": 0.83, "absorption_of_a_small_sphere_in_water_um2_per_um3": {"400 to 700 nm": 23, "700 to 1350 nm": 3.9}, "mean_interband_ε2_from_800_to_2500_nm": 7.0}, "structure": {"origin_choice": 2, "cell": {"a": 4.555, "c": 11.393}, "sites": [["Ba", "2c", 0.25, 0.25, 0.2387], ["Cu", "2a", 0.75, 0.25, 0], ["Bi", "2b", 0.75, 0.25, 0.5], ["Sb", "2c", 0.25, 0.25, 0.8847]], "relaxed_in": "r²SCAN+rVV10", "starting_structure": "a calculated one from the Alexandria database"}, "ground_state": {"method": "r²SCAN+rVV10", "program": "dft", "energy_above_hull_meV_per_atom": 39, "magnetic_order": "none"}, "notes_on_the_results": {"notes": ["The free electrons' plasma energy is 5.20 eV (6.3 across c and 1.2 along c). The plasmon is given for light polarised across c, where the crystal conducts best. That polarisation's ε₁ first rises through zero at 2.21 eV, but with an ε₂ of 4.1 that is too damped to count as a plasmon. With such a loss a zero counts only if its width is under a fifth of its energy, and this one's width is 0.80 eV. The lowest zero that is sharp, or has little loss, is the plasmon at 11.84 eV.", "Up to 8 eV, the mean ε₂ of the transitions between bands has a local peak of 12 at 3.1 eV. For light polarised across c, the ε₂ of the transitions between bands is already over 1 at 0.3 eV, the lowest energy that is looked at, so no onset is given. A clear window, in which it stays under 1 just above the plasmon, is looked for only where the plasmon lies under 5 eV.", "At 633 nm, by axis, ε is −3.1 + 3.5i across c and 13 + 3.4i along c. Depending on the polarisation, it reflects 52% across c and 33% along c, a contrast of 19 points.", "Between 0.5 and 5 eV, a small sphere of it in water absorbs with its most prominent peak at 1.88 eV, where its cross-section for each volume is 44 μm² per μm³ and ε is −4.1 + 3.0i for the polarisation that absorbs most. By 5 eV that cross-section has risen further, to 77. The sphere's plasmon needs ε₁ near −3.5 and a small ε₂.", "From 1.10 eV to 1.93 eV the crystal is hyperbolic: ε₁ is negative for one polarisation and positive for another, and in both larger in size than ε₂. The loss matters least at 1.46 eV, where ε is −16 + 2.7i across c and 8.1 + 1.4i along c. Its lower end is set by the positive ε₁, and just beyond it ε is 3.4 + 3.5i along c. Its upper end is set by the negative ε₁, and just beyond it ε is −3.3 + 3.4i across c."]}, "run_times": {"this_property": ["r²SCAN+rVV10 single point with independent-particle optics (8 atoms, 256 k-points, 128-point k-mesh for the optics, 135 bands, k·p interpolation between the k-points): 1.8 min on 4 vCPUs (AMD EPYC)."]}}